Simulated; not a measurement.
{"formula": "Pb0.743Cd0.257Se", "space_group": "Fm-3m", "property": "random alloy", "of": {"alloy": "Pb1-xCdxSe", "x": 0.257}, "method": {"name": "r²SCAN+rVV10 on a special quasirandom cell of 70 atoms, at 0 K and without the entropy of mixing; the gap is HSE06's without spin–orbit coupling, self-consistent on one k-point, plus what a dense mesh adds in the end members, and with degenerate band edges averaged", "program": "The DFT code, and icet 4.0 for the arrangement", "known_error": "In our tests on seven alloys with a gap and no moments, whose interaction parameters were between 0 and 0.25 eV, those lay 0.03 eV from measured or fitted values on average, usually above."}, "notes": ["The distances are means over each shared site's 6 nearest atoms.", "The formation energy is relative to hcp Cd, fcc Pb and trigonal Se.", "Our list of phases has no other structure of this formula, so none was compared."], "structure": {"cell": {"a": 6.021}, "sites": [[{"Pb": 0.743, "Cd": 0.257}, "4a", 0, 0, 0], ["Se", "4b", 0.5, 0.5, 0.5]], "relaxed_in": "r²SCAN+rVV10", "starting_structure": "one between the relaxed PbSe and CdSe, both begun in the structure of PbSe, which is a measured one from the Crystallography Open Database"}, "values": {"band_gap_eV": null, "end_members_gaps_in_this_structure_eV": {"PbSe": 0.72, "CdSe": 0.35}, "mixing_energy_meV_per_atom": 14.3, "interaction_parameter_eV_per_shared_site": 0.149, "formation_energy_eV_per_atom": -0.655, "density_g_per_cm3": 7.97, "volume_Å3_per_atom": 27.29, "volume_above_vegards_law_percent": 0.3, "mean_nearest_neighbour_distances_Å": {"Pb–Se": 3.05, "Cd–Se": 2.9}}, "ground_state": {"method": "r²SCAN+rVV10", "program": "dft", "energy_above_hull_meV_per_atom": 29}, "notes_on_the_results": {"notes": ["Its gap in HSE06 has no value. Taken as they stand, this cell's levels give 1.42 eV, but that is 0.8 eV above the line between the end members' gaps, and so small a cell probably lacks the clusters that would narrow it.", "Among measured and predicted phases the hull is of PbSe (Fm-3m) and CdSe (P6_3mc), and lies 15 meV per atom below the end members in this structure, from which the mixing energy is taken.", "The structure is the supercell's average, in PbSe's symmetry, and the atoms lie up to 0.31 Å from its sites. A learned potential took the relaxation's first steps, and DFT finished it."]}, "run_times": {"this_property": ["r²SCAN+rVV10 single point, 11 runs (2 atoms): from 2 s (6×6×6 k-mesh) to 8 s (11×11×11 k-mesh, spin-polarised, light settings) on 4 vCPUs, summing to 53 s.", "r²SCAN+rVV10 relaxation, 6 runs (2 atoms): from 3 s (9×9×9 k-mesh, 2 steps) to 17 s (9×9×9 k-mesh, 6 steps) on 4 vCPUs, summing to 62 s.", "r²SCAN+rVV10 relaxation (70 atoms, 2×2×2 k-mesh, 8 steps): 24 min on 16 vCPUs (AMD EPYC).", "r²SCAN+rVV10 single point with band energies, 7 runs (2 atoms): from 2 s (7×7×7 k-mesh, bands at 3 k-points) to 9 s (1,024 k-points, bands at 517 k-points) on 4 vCPUs (Intel Xeon), summing to 32 s.", "r²SCAN+rVV10 single point with band energies (70 atoms, 1 k-point, bands at 4 k-points): 5.8 min on 16 vCPUs (Intel Xeon).", "r²SCAN+rVV10+SOC single point with band energies, 3 runs (2 atoms): from 7 s (6×6×6 k-mesh, bands at 6 k-points) to 10 s (35 k-points, bands at 5 k-points) on 4 vCPUs, summing to 25 s.", "r²SCAN+rVV10+SOC single point with band energies (70 atoms, 1 k-point, bands at 1 k-point): 51 min on 16 vCPUs (AMD EPYC).", "The learned potential PET-MAD, first guess at the structure, which DFT may not use (2 atoms): 9 s on 4 vCPUs (AMD EPYC).", "The learned potential PET-MAD, relaxations of the shaken end members, with the choice of their supercell (70 atoms): 25 s on 4 vCPUs (Intel Xeon).", "HSE06 single point with band energies, 4 runs (2 atoms, bands at 5 k-points): from 11 s (7×7×7 k-mesh) to 46 s (6×6×6 k-mesh) on 16 vCPUs, summing to 86 s.", "icet and the learned potential PET-MAD, search for a special quasirandom structure, and its relaxation to start DFT from (70 atoms): 40 s on 4 vCPUs (Intel Xeon).", "HSE06 single point with unfolded bands (70 atoms, 1 k-point, bands at 1 k-point): 5.3 min on 32 vCPUs (AMD EPYC).", "Together these used 25 vCPU-hours.", "Of these, the runs added for a random alloy's supercell used 25 vCPU-hours.", "Its runs, timed or not, include those on its pure end members."]}}